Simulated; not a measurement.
{"formula": "Sr2CoCmO6", "space_group": "P-1", "property": "effective masses", "method": {"name": "r²SCAN+U without spin–orbit coupling or phonons, as the bare bands' conductivity masses, averaged over each edge's carriers at 300 K", "program": "The DFT code and BoltzTraP2 26.3.1", "known_error": "We have no test on magnets or on f bands, whose masses depend strongly on the functional and the U."}, "notes": ["A carrier's mass is the harmonic mean over directions.", "The distance to the next band is the least at one k-point, among the states within 0.1 eV of the edge.", "The moments are held in their order, which a real crystal may have lost at 300 K. Another order, even of nearly the same energy, can halve or double a heavy mass.", "These masses can depend strongly on the U, and with the same U two codes differed by a quarter in one of our tests. Real carriers in such a crystal may hop as small polarons, which are left out.", "In reality an actinide's 5f bands are much changed by spin–orbit coupling and by correlation, which are left out, so the figures for any edge that is made of them are only a rough guide.", "The remaining notes are on the crystal's structure and ground state.", "Nearly all the compounds of Cm from which the hull is built are copies of like elements' compounds, so a missing competing phase is likelier than usual.", "In our tests on oxides, the gap in r²SCAN with a U missed measured ones by 0.5 eV on average, and was about as often too wide as too narrow.", "r²SCAN+U can choose the wrong magnetic order, or give one to a crystal that really has none.", "With a U, an order of the d orbitals can distort a crystal far more than it really does."], "caution": "Some of these results are doubtful; see the notes after them.", "values": {"electron_mass_mₑ": 0.55, "electron_masses_by_direction_mₑ": {"at 2° from [01−1]": 0.21, "along [1−1−1]": 3.4, "at 18° from the normal to the bc plane": 3.6}, "electron_density_of_states_mass_mₑ": 1.2, "effective_density_of_conduction_states_at_300_K_per_cm3": 3.2e+19, "distance_to_the_next_conduction_band_of_its_spin_eV": 0.1, "hole_mass_mₑ": 1.0, "hole_masses_by_direction_mₑ": {"along [011]": 0.41, "at 3° from [01−1]": 3.2, "at 3° from the normal to the bc plane": 4.9}, "hole_density_of_states_mass_mₑ": 2.3, "effective_density_of_valence_states_at_300_K_per_cm3": 8.6e+19, "distance_to_the_next_valence_band_of_its_spin_eV": 0.33}, "structure": {"cell": {"a": 5.612, "b": 5.721, "c": 5.791, "alpha": 91.28, "beta": 118.84, "gamma": 118.61}, "sites": [["Sr", "2i", 0.4886, 0.7479, 0.2345], ["Co", "1a", 0, 0, 0], ["Cm", "1g", 0, 0.5, 0.5], ["O", "2i", 0.0574, 0.2915, 0.7949], ["O", "2i", 0.0928, 0.831, 0.8126], ["O", "2i", 0.4973, 0.2655, 0.3181]], "relaxed_in": "r²SCAN+U (U = 2.3 eV on Co)", "starting_structure": "a guess, made by putting other elements into another crystal's structure, with its cell estimated from like compounds, by learned potentials and a fit to DFT's volumes"}, "ground_state": {"method": "r²SCAN+U", "program": "dft", "energy_above_hull_meV_per_atom": 38, "magnetic_order": "antiferromagnetic", "kind_of_order_is_decided_in_this_method": false}, "notes_on_the_results": {"notes": ["The gap of these bands, 0.58 eV, is well under HSE06's, 1.22, so a light band's mass is probably too light.", "The real crystal may be a metal, without these band edges.", "The magnetic cell is twice as large as the crystal's primitive cell. That folds the bands, so the next band can be the same one, brought from another wavevector.", "The remaining notes are on the crystal's structure and ground state.", "The crystal's relaxation began in space group Fm-3m with 10 atoms in the primitive cell, and didn't keep that symmetry.", "One compound that might be among its lowest competing phases, Co₃Cm₄O₁₀ (structure by analogy, space group P2_1/c, with 68 atoms in its primitive cell), went uncalculated, so the energy above the hull may be too low.", "The magnetic order is undecided, since the states that were compared may fill their orbitals differently.", "Against the structure on which the magnetic orders were first compared, the lowest one's relaxation strains the crystal by up to 2.6% and shifts atoms by up to 0.42 Å."]}, "run_times": {"this_property": ["r²SCAN+U single point with band energies, 5 runs (20 atoms, 150 k-points, spin-polarised): from 72 s (bands at 320 k-points) to 3.4 min (bands at 296 k-points) on 16 vCPUs, summing to 12 min.", "BoltzTraP2, band interpolation and Boltzmann transport (20 atoms, 8 bands, 626 irreducible k-points): 7 s on 4 vCPUs (Intel Xeon).", "Together these used 3.3 vCPU-hours."]}}